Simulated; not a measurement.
{"step": "Hf(CH3)2Cp2* → Hf(CH3)2(Cp)* + (Cp)*", "abbreviations": {"Cp": "cyclopentadienyl, C5H5"}, "face": "HfN(100)", "about": "Part of a network of reactions for the thermal atomic layer deposition of HfN on itself. The slab was cut from the crystal at rev-vdW-DF2's lattice (a = 4.529 Å), and is 6.9 Å thick, with its lowest 50% of atoms held and Hf and N outermost. In rev-vdW-DF2 it had the lowest surface energy of 6 endings with the film's own formula, of 6 low-index faces that aren't polar, each in its smallest cell. In rev-vdW-DF2's tests of this slab with Cl, CO and an adatom, a finer k-mesh than the energies' moved an energy of adsorption by up to 0.02 eV (1.1%), a wider cell (where the site was the same) by 0.01 eV (0.6%), and more held layers by 0.07 eV (3.0%), where the percentages are of those energies' mean size. Its low work function can bring the program's warning of density in the vacuum, but 7.5 Å more vacuum moved the energies of NH₃, NH₂ and Br by at most 0.001 eV (0.1% of their binding). Vibrations are taken on a rigid slab, so by the reduced mass the stretch of a bond to one of its N, other than H's, can be a quarter or more too low.", "method": "Plane-wave PAW DFT in our DFT code. rev-vdW-DF2 made the structures and vibrations, from starts that learned potentials proposed, and r²SCAN+rVV10, optB88-vdW and RPBE are single points on those structures. optB88-vdW is close kin to rev-vdW-DF2, so their agreement shows little, and RPBE has no dispersion, so it binds large fragments too weakly. A star marks what is adsorbed. Each fragment is alone in its cell on a clean face, where a film that grows is crowded and rough. Energies are electronic, with no zero-point energy unless they say so. The slab is Hf60N60, with its lowest 60 atoms held, in a cell of 1.54 nm² by 27.5 Å, with a dipole correction. Its k-mesh is 2×2 shifted for structures and 3×3 shifted for energies, which are extrapolated from a Gaussian smearing of 0.2 eV. Each energy had a search for lower electronic states. rev-vdW-DF2's also tested for a magnet, and the other methods have spin only where it found one. Wavenumbers are with the slab held still, so by the reduced mass the stretch of a bond to one of its atoms is too low, by up to about half where that atom is much the lighter. Reactants and products are each at their lowest found, and apart, from runs that aren't among those timed here. For a metal complex that any cycle doses, a whole silane, H2, O2, O3 and N2O, that is only among the forms in which it lands from the gas. Free molecules and solids were relaxed in rev-vdW-DF2 too, in cells and meshes of their own, and each method has one cutoff for them and the slab. Atoms count as bonded within 1.22 times the sum of their covalent radii plus 0.1 Å, and hollows of different stacking aren't told apart.", "search": "The learned potential PET-MAD began 32 scans, and refined the lowest, which it also tried at 24 other places. Another learned potential climbed from 32 copies of the lowest tops. DFT tried 2 of the lowest paths, and a lower one may exist. Moves between sites and conformers are taken to be faster than the step. One calculator jumped between all these structures, which is the likely cause of any warning on its trajectory's energy.", "known_errors": ["Against 15 barriers of small molecules on Ru, Rh, Ir and NiAl, derived from measurements (three are those of functionals that match molecular beams, one of them RPBE), the mean absolute error was 0.41 eV (46% of the mean size) in rev-vdW-DF2, 0.50 (55%) in r²SCAN+rVV10, 0.35 (39%) in optB88-vdW and 0.16 (18%) in RPBE. On average rev-vdW-DF2 put the 7 from the gas 0.56 eV (77%) too low, the 5 splittings on the surface 0.29 eV (31%) too low and the 3 recombinations 0.28 eV (22%) too high. In rev-vdW-DF2, 29 differences between them of over 0.2 eV (0.87 on average) were 58% off, and 86% had the right sign. So rev-vdW-DF2 missed our pass mark (0.2 eV and 25%, with differences under 50% off and 85% right in sign). RPBE met it. Trends between faces are barely tested. No measured case had a halogen, a precursor or a large ligand, or was on Mo or a silicide.", "In all 26 whole reactions that were checked against tabulated enthalpies (of metal halides, carbonyls and RuO₄), all four methods put the way from the gaseous precursor to the film too far uphill, by a mean 1.6 to 1.9 eV a molecule (47% to 57% of the mean size). Their spread doesn't show this error, and how it's shared among the steps is unknown.", "A random 162 steps were searched again on PET-MAD alone, about three times as hard and from another seed. In rev-vdW-DF2 its top was over 0.1 eV lower (about 14% of a typical barrier) in 24, and that much higher in 11. Only 10 of the lower ones were converged saddles that lead to the products, and those were at most 0.5 eV lower.", "As a test of the program alone, VASP made r²SCAN+rVV10 single points on the same structures for 1099 steps of smaller fragments without spin. Its barriers differed from our DFT code's by a mean 0.004 eV (0.6% of their mean size), and by at most 0.03."], "outcome": "The top is a saddle that was converged on DFT's forces, with a negative curvature along its mode. DFT relaxations from its two sides gave the structures before and after it. Those could stop at 0.05 eV/Å, so either may be a shelf and no true minimum. The saddle's mode hardly changes the reacting Hf–C distance, so it's mainly another motion, such as a turn, a slide or an approach to the slab.", "top_above_the_reactants_eV": {"rev-vdW-DF2": 0.99, "r²SCAN+rVV10": 0.86, "optB88-vdW": 0.91, "RPBE": 1.67, "range": "0.81 eV, 73% of their mean size (0.13 eV without RPBE)"}, "top_above_the_free_molecule_eV": {"rev-vdW-DF2": -0.08, "r²SCAN+rVV10": -0.47, "optB88-vdW": -0.33, "RPBE": 1.87, "range": "2.34 eV, 340% of their mean size (0.39 eV without RPBE)", "signs": "differ, but only by RPBE's"}, "reaction_energy_eV": {"rev-vdW-DF2": -1.74, "r²SCAN+rVV10": -2.05, "optB88-vdW": -1.78, "RPBE": -0.77, "range": "1.28 eV, 81% of their mean size (0.31 eV without RPBE)", "signs": "agree"}, "rates": {"about": "By transition-state theory, at kT/h over the highest in free energy of the top and the two sides, with no tunnelling, diffusion or count of equivalent paths. Where two fragments meet, a constant is per site, and is to be multiplied by both coverages. The adsorbate's atoms vibrate harmonically on a rigid slab, with imaginary modes and those under 50 cm⁻¹ raised to that, which understates the entropy of what is loosely bound.", "°C": [200, 300, 400], "forward": {"rev-vdW-DF2_zero_point_change_to_the_top_eV": -0.07, "rev-vdW-DF2_prefactor_over_the_top_at_300_°C_per_s": "1.5e+12", "log10_rate_constant_per_s": {"rev-vdW-DF2": [2.4, 4.1, 5.4], "r²SCAN+rVV10": [3.7, 5.2, 6.3], "optB88-vdW": [3.2, 4.8, 5.9], "RPBE": [-5.0, -1.9, 0.2], "range": [8.7, 7.1, 6.1], "range_without_RPBE": [1.3, 1.1, 0.9]}}, "backward": {"rev-vdW-DF2_zero_point_change_to_the_top_eV": 0.04, "rev-vdW-DF2_prefactor_over_the_top_at_300_°C_per_s": "2.7e+12", "log10_rate_constant_per_s": {"rev-vdW-DF2": [-17.1, -12.0, -8.3], "r²SCAN+rVV10": [-19.0, -13.6, -9.7], "optB88-vdW": [-16.7, -11.6, -8.1], "RPBE": [-14.0, -9.4, -6.2], "range": [5.0, 4.2, 3.5], "range_without_RPBE": [2.3, 2.0, 1.6]}}, "from_the_gas": {"about": "Of an ideal gas that is trapped at every collision, and then either leaves or takes this step, on 15 sites a nm².", "collisions_per_site_and_s_at_10_Pa": [4400.0, 4000.0, 3700.0], "log10_chance_per_collision": {"rev-vdW-DF2": [-4.3, -4.4, -4.4], "r²SCAN+rVV10": [-0.4, -1.0, -1.5], "optB88-vdW": [-1.7, -2.2, -2.6], "RPBE": [-25.1, -21.5, -19.0], "range": [24.7, 20.5, 17.5], "range_without_RPBE": [3.9, 3.4, 2.9]}}}, "in_rev-vdW-DF2": {"apart": {"Hf(CH3)2Cp2*": "C to 1 Hf (×2)", "Hf(CH3)2(Cp)*": "Hf to 4 Hf and 1 N; C to 1 Hf (×2); H to 1 Hf (×2)", "(Cp)*": "C to 1 Hf (×2)"}, "along_the_path": {"before": {"eV_against_the_top_on_the_structures_mesh": -0.96, "parting_Hf1–C12_Å": 2.49, "bonded": "C to 1 Hf (×2)"}, "top": {"eV_against_the_top_on_the_structures_mesh": 0.0, "parting_Hf1–C12_Å": 2.41, "bonded": "Hf to 2 Hf; C to 1 Hf (×2)"}, "after": {"eV_against_the_top_on_the_structures_mesh": -2.31, "parting_Hf1–C12_Å": 4.41, "bonded": "Hf to 4 Hf and 1 N; C to 1 Hf (×7); H to 1 Hf (×2)"}}, "at_the_top": {"bonds_to_the_slab_Å": {"Hf1–Hf(s)": [3.27, 3.38], "C2–Hf(s)": [2.52], "C6–Hf(s)": [2.48]}, "own_bonds_Å": {"Hf1–C2": 2.37, "Hf1–H5": 2.27, "Hf1–C6": 2.39, "Hf1–H9": 2.3, "Hf1–C12": 2.41, "C10–C12": 1.44, "Hf1–C14": 2.73, "C12–C14": 1.43, "C14–C16": 1.42, "C10–C18": 1.4, "C16–C18": 1.41, "Hf1–C20": 2.51, "Hf1–C22": 2.53, "C20–C22": 1.42, "Hf1–C24": 2.52, "C22–C24": 1.42, "Hf1–C26": 2.53, "C24–C26": 1.42, "Hf1–C28": 2.52, "C20–C28": 1.42, "C26–C28": 1.42}, "bader_charge_e": -0.74, "bader_charges_e": {"Hf1": 1.83, "C2": -0.61, "C6": -0.64, "C10": -0.11, "C12": -0.26, "C14": -0.16, "C16": -0.13, "C18": -0.04, "C20": -0.15, "C22": -0.13, "C24": -0.15, "C26": -0.14, "C28": -0.14}, "work_function_eV": {"clean": 2.87, "with_it": 2.73}, "d_band_centre_of_the_bonded_atoms_when_clean_eV": 1.44, "largest_move_of_a_slab_atom_Å": 0.2, "wavenumbers_cm-1": "43i 31 40 49 59 63 72 85 109 115 124 171 185 233 246 251 273 298 326 334 344 369 383 481 517 579 584 589 597 603 607 704 707 724 734 741 782 799 814 825 830 839 853 877 890 977 986 991 996 1024 1039 1050 1052 1108 1122 1173 1183 1223 1233 1332 1342 1347 1349 1359 1366 1403 1406 1411 1413 1421 1426 2844 2869 2922 2932 2994 3000 3010 3066 3073 3085 3090 3110 3127 3132 3147 3153", "structure_Å": "Hf1 0.00 0.00 2.98; C2 -2.30 -0.26 2.45; H3 -3.00 0.54 2.17; H4 -2.82 -1.23 2.36; H5 -2.19 -0.13 3.55; C6 2.22 0.66 2.39; H7 3.04 -0.06 2.22; H8 2.56 1.68 2.15; H9 2.13 0.69 3.49; C10 0.59 2.19 4.83; H11 1.11 1.83 5.72; C12 -0.72 1.80 4.41; H13 -1.47 1.34 5.06; C14 -1.01 2.53 3.21; H15 -1.99 2.58 2.74; C16 0.11 3.35 2.92; H17 0.12 4.15 2.17; C18 1.08 3.15 3.93; H19 2.06 3.62 3.96; C20 0.25 -1.25 5.13; H21 0.14 -0.71 6.06; C22 -0.78 -1.92 4.42; H23 -1.82 -1.97 4.71; C24 -0.21 -2.50 3.26; H25 -0.76 -3.10 2.53; C26 1.18 -2.22 3.26; H27 1.93 -2.57 2.55; C28 1.47 -1.45 4.42; H29 2.45 -1.09 4.72; Hf(s) 1.47 0.24 0.06; Hf(s) -1.60 -0.51 0.04"}}, "notes": ["Hf(CH3)2Cp2* is taken as it lands from the gas, with no full bond from its Hf to the slab. A form with one may be much lower, and may be the one in which it lands on another face.", "Whatever has over nine atoms other than H is in a wider cell than the rest. Each energy is taken against its own cell's clean slab.", "In RPBE the reactant lies above the free molecule at this structure, so that method's rates here mean little."], "run_times": ["a search for a fragment's poses with the learned potential PET-MAD (149 atoms): 1,590 s on 16 vCPUs (Intel Xeon).", "a search for a step's saddles with the learned potential PET-MAD (149 atoms): 5,185 s on 16 vCPUs (AMD EPYC).", "rev-vdW-DF2 search for a saddle and its ends in our DFT code, with the learned potential PET-MAD choosing the steps, 2 runs (149 atoms): 659 to 9,006 s each on 16 vCPUs (AMD EPYC).", "rev-vdW-DF2 relaxation of a slab in our DFT code (120 atoms): 125 s on 16 vCPUs (AMD EPYC).", "a run of our DFT code that needed more memory, 2 runs (120 to 149 atoms): 345 to 384 s each on 16 vCPUs (AMD EPYC, Intel Xeon).", "rev-vdW-DF2 single point on a slab in our DFT code, with a search for lower electronic states, 2 runs (120 to 149 atoms): 928 to 1,102 s each on 32 vCPUs (AMD EPYC, Intel Xeon).", "r²SCAN+rVV10 single point on a slab in our DFT code, with a search for lower electronic states, 2 runs (120 to 149 atoms): 755 to 994 s each on 16 vCPUs (Intel Xeon).", "optB88-vdW single point on a slab in our DFT code, with a search for lower electronic states, 2 runs (120 to 149 atoms): 288 to 323 s each on 16 vCPUs (AMD EPYC, Intel Xeon).", "RPBE single point on a slab in our DFT code, with a search for lower electronic states, 2 runs (120 to 149 atoms): 210 to 226 s each on 16 vCPUs (AMD EPYC, Intel Xeon).", "rev-vdW-DF2 single point on a slab in our DFT code, with a search for lower electronic states (120 atoms): 122 s on 16 vCPUs (AMD EPYC).", "searches for saddles and their ends with a learned potential, and not DFT (149 atoms): 42 s on one shared H100.", "rev-vdW-DF2 force constants of an adsorbate by finite differences in our DFT code, 5 runs (149 atoms): 1,664 to 4,525 s each on 16 vCPUs (AMD EPYC, Intel Xeon)."]}